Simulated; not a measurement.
{"formula": "Np2MnIr3", "space_group": "R-3m", "property": "plasma frequency and Fermi velocity", "method": {"name": "r²SCAN", "program": "The DFT code and BoltzTraP2 26.3.1", "known_error": "In our tests on 28 metals, its plasma frequencies missed the measured ones by 13% in the median and were mostly too high, most of all in the magnets Fe and FeSn, at 1.7 and 2.6 times the measured."}, "notes": ["BoltzTraP2 interpolated the bands from 580 irreducible k-points. The sums over the Fermi surface are at 300 K, without spin–orbit coupling. The plasma frequency is Drude's, unscreened. All electrons are taken to have one mean free path λ, which isn't calculated. Correlations that make electrons heavier are left out.", "In reality an actinide's 5f bands are much changed by spin–orbit coupling and by correlation, which are left out, so these figures are only a rough guide wherever those bands reach the Fermi level.", "These are the figures of the magnetic order that is given, and can change much with that order.", "The remaining notes are on the crystal's structure and ground state.", "A partly filled 5f shell has several states in r²SCAN, and a calculation can end in one that is up to 0.1 eV per atom above the lowest, with another gap and another ranking of the magnetic orders. In our tests, r²SCAN's volumes for metals with moments on uranium, plutonium or americium ran from 6% too small to 15% too large.", "The ground state's moments on neptunium are the spins alone, without the orbital moments that spin–orbit coupling brings. The real moments on neptunium, and their order, may be quite different, and in many such metals they vanish.", "DFT can miss strong correlation in the 5f bands of neptunium, so the real states at the Fermi level may be quite different.", "r²SCAN can give a metal moments that are too large, or that the real one lacks, and can choose the wrong order."], "caution": "The crystal's structure or ground state is in some doubt; see the notes after the results.", "structure": {"cell": {"a": 5.5, "c": 12.344}, "sites": [["Np", "6c", 0, 0, 0.3746], ["Mn", "3a", 0, 0, 0], ["Ir", "9d", 0.5, 0, 0.5]], "relaxed_in": "r²SCAN", "starting_structure": "a guess, made by putting other elements into another crystal's structure, and relaxing or resizing it with learned potentials"}, "values": {"plasma_frequency_eV": 3.48, "rms_fermi_velocity_1e5_m_per_s": 3.02, "resistivity_times_mean_free_path_1e-16_ohm_m2": 13.4, "lowest_plasma_frequency_eV": 3.33, "highest_plasma_frequency_eV": 3.55, "resistivity_times_mean_free_path_along_best_axis_1e-16_ohm_m2": 12.9, "resistivity_times_mean_free_path_along_worst_axis_1e-16_ohm_m2": 14.5, "spin_polarisation_of_current_percent": -29}, "ground_state": {"method": "r²SCAN", "program": "dft", "energy_above_hull_meV_per_atom": 0, "magnetic_order": "ferrimagnetic"}, "notes_on_the_results": {"notes": ["The plasma frequency is 3.55 eV in the ab plane and 3.33 along c, with a root mean square of 3.48.", "The resistivity times λ is 12.9 × 10⁻¹⁶ Ω m² in the ab plane and 14.5 along c, with a harmonic mean of 13.4.", "The mean plasma frequency is 2.08 eV for the majority spin and 2.79 eV for the minority spin, which add in squares. In these sums the two spins have 0.54 and 0.37 states per eV and atom, with root-mean-square velocities of 2.34 and 3.78 × 10⁵ m/s. With one relaxation time, the current's spin polarisation is 29%, in favour of the minority spin.", "The remaining notes are on the crystal's structure and ground state.", "Spin–orbit coupling takes the ground state's density of states at the Fermi level from 0.95 to 1.15 per eV per atom. So large a change may come from a sharp peak, and is then unreliable."]}, "run_times": {"this_property": ["r²SCAN single point with band energies, 5 runs (6 atoms, 1,024 k-points, spin-polarised): from 46 s (bands at 320 k-points) to 2.6 min (bands at 580 k-points) on 16 vCPUs (Intel Xeon), summing to 7.3 min.", "BoltzTraP2, band interpolation and Boltzmann transport, 3 runs (6 atoms, 13 bands): from 6 s (85 irreducible k-points) to 10 s (580 irreducible k-points) on 4 vCPUs (AMD EPYC), summing to 25 s.", "Together these used 2.0 vCPU-hours."]}}